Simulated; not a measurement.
{"series": "cyclo[CCCH2CHCHCHCH2CH]* → cyclo[CCCH2CHCHCCH2CH]* + H*, on the clean faces of conductors", "what_changes": "the face", "about": "These values are gathered from the members' own records, and the series may have further members that aren't given here. A pair of members is compared in the methods that have both. The methods disagree on it if two put it in opposite orders, each by more than any stated margin, and it's otherwise too close to tell if one is within that margin. Signs are counted likewise. A percentage is null where the mean size is within the margin. Agreement between methods doesn't show that they're right.", "quantities": [{"quantity": "the reaction's energy, in eV", "methods_and_checks": ["Plane-wave PAW DFT. rev-vdW-DF2 made the structures and vibrations, from starts that learned potentials proposed, and r²SCAN+rVV10, optB88-vdW and RPBE are single points on those structures. optB88-vdW is close kin to rev-vdW-DF2, so their agreement shows little, and RPBE has no dispersion, so it binds large fragments too weakly. A star marks what is adsorbed. Each fragment is alone in its cell on a clean face, where a film that grows is crowded and rough. Energies are electronic, with no zero-point energy unless they say so. Against 9 binding energies of H, O and small molecules on Ru, Rh and Ir, derived from measurements, the mean absolute error was 0.33 eV (29% of the mean size) in rev-vdW-DF2, 0.49 (43%) in r²SCAN+rVV10, 0.33 (29%) in optB88-vdW and 0.29 (25%) in RPBE. In rev-vdW-DF2, all of them were too strong. RPBE's error is mostly that of NH₃ and two alkanes, which it binds too weakly or not at all. In rev-vdW-DF2, 7 differences between them of over 0.2 eV (0.61 on average) were 25% off, and 100% had the right sign. So rev-vdW-DF2 missed our pass mark (0.2 eV and 25%, with differences under 50% off and 85% right in sign). Trends between faces are barely tested. No measured case had a halogen, a precursor or a large ligand, or was on Mo or a compound."], "members": [{"member": "Rh(111)", "rev-vdW-DF2": -0.08, "r²SCAN+rVV10": -0.11, "optB88-vdW": 0.08, "RPBE": 0.13}, {"member": "Rh(211)", "rev-vdW-DF2": 0.36, "r²SCAN+rVV10": 0.33, "optB88-vdW": 0.49, "RPBE": 0.77}], "agreement": {"margin": 0.05, "all methods but RPBE": {"on_each_member's_sign": {"agree": 1, "disagree": 1}, "on_each_pair's_order": {"agree": 1, "disagree": 0}}, "all methods": {"on_each_member's_sign": {"agree": 1, "disagree": 1}, "on_each_pair's_order": {"agree": 1, "disagree": 0}}, "r²SCAN+rVV10 against rev-vdW-DF2": {"on_each_member's_sign": {"agree": 2, "disagree": 0}, "on_each_pair's_order": {"agree": 1, "disagree": 0}, "mean_difference": -0.03, "mean_absolute_difference_as_percent_of_the_mean_size": 13.6, "mean_absolute_difference_in_changes_between_members_as_percent_of_their_mean_size": 0.0}, "optB88-vdW against rev-vdW-DF2": {"on_each_member's_sign": {"agree": 1, "disagree": 1}, "on_each_pair's_order": {"agree": 1, "disagree": 0}, "mean_difference": 0.145, "mean_absolute_difference_as_percent_of_the_mean_size": 65.9, "mean_absolute_difference_in_changes_between_members_as_percent_of_their_mean_size": 6.8}, "RPBE against rev-vdW-DF2": {"on_each_member's_sign": {"agree": 1, "disagree": 1}, "on_each_pair's_order": {"agree": 1, "disagree": 0}, "mean_difference": 0.31, "mean_absolute_difference_as_percent_of_the_mean_size": 140.9, "mean_absolute_difference_in_changes_between_members_as_percent_of_their_mean_size": 45.5}}}, {"quantity": "the barrier, as the rise from the reactants to the highest of them, the top and the products, in eV", "methods_and_checks": ["Plane-wave PAW DFT. rev-vdW-DF2 made the structures and vibrations, from starts that learned potentials proposed, and r²SCAN+rVV10, optB88-vdW and RPBE are single points on those structures. optB88-vdW is close kin to rev-vdW-DF2, so their agreement shows little, and RPBE has no dispersion, so it binds large fragments too weakly. A star marks what is adsorbed. Each fragment is alone in its cell on a clean face, where a film that grows is crowded and rough. Energies are electronic, with no zero-point energy unless they say so. Against 15 barriers of small molecules on Ru, Rh, Ir and NiAl, derived from measurements (three are those of functionals that match molecular beams, one of them RPBE), the mean absolute error was 0.41 eV (46% of the mean size) in rev-vdW-DF2, 0.50 (55%) in r²SCAN+rVV10, 0.35 (39%) in optB88-vdW and 0.16 (18%) in RPBE. On average rev-vdW-DF2 put the 7 from the gas 0.56 eV (77%) too low, the 5 splittings on the surface 0.29 eV (31%) too low and the 3 recombinations 0.28 eV (22%) too high. In rev-vdW-DF2, 29 differences between them of over 0.2 eV (0.87 on average) were 58% off, and 86% had the right sign. So rev-vdW-DF2 missed our pass mark (0.2 eV and 25%, with differences under 50% off and 85% right in sign). RPBE met it. Trends between faces are barely tested. No measured case had a halogen, a precursor or a large ligand, or was on Mo or a silicide."], "members": [{"member": "Rh(111)", "rev-vdW-DF2": 0.58, "r²SCAN+rVV10": 0.59, "optB88-vdW": 0.73, "RPBE": 0.79}, {"member": "Rh(211)", "rev-vdW-DF2": 0.96, "r²SCAN+rVV10": 0.98, "optB88-vdW": 1.1, "RPBE": 1.37}], "agreement": {"margin": 0.05, "all methods but RPBE": {"on_each_member's_sign": {"agree": 2, "disagree": 0}, "on_each_pair's_order": {"agree": 1, "disagree": 0}}, "all methods": {"on_each_member's_sign": {"agree": 2, "disagree": 0}, "on_each_pair's_order": {"agree": 1, "disagree": 0}}, "r²SCAN+rVV10 against rev-vdW-DF2": {"on_each_member's_sign": {"agree": 2, "disagree": 0}, "on_each_pair's_order": {"agree": 1, "disagree": 0}, "mean_difference": 0.015, "mean_absolute_difference_as_percent_of_the_mean_size": 1.9, "mean_absolute_difference_in_changes_between_members_as_percent_of_their_mean_size": 2.6}, "optB88-vdW against rev-vdW-DF2": {"on_each_member's_sign": {"agree": 2, "disagree": 0}, "on_each_pair's_order": {"agree": 1, "disagree": 0}, "mean_difference": 0.145, "mean_absolute_difference_as_percent_of_the_mean_size": 18.8, "mean_absolute_difference_in_changes_between_members_as_percent_of_their_mean_size": 2.6}, "RPBE against rev-vdW-DF2": {"on_each_member's_sign": {"agree": 2, "disagree": 0}, "on_each_pair's_order": {"agree": 1, "disagree": 0}, "mean_difference": 0.31, "mean_absolute_difference_as_percent_of_the_mean_size": 40.3, "mean_absolute_difference_in_changes_between_members_as_percent_of_their_mean_size": 52.6}}}]}